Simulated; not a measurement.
{"formula": "SrCuTaS4", "space_group": "P2_1/m", "property": "orbital make-up of the electronic states", "method": {"name": "r²SCAN+rVV10, with Löwdin's projections of the states", "program": "our DFT code", "known_error": "In our tests on 61 crystals, our DFT code and VASP agreed within 0.05 eV on a centre and 1 point on a share nine times in ten, but another choice of orbitals often changes a share by 10 to 60% of itself, and typically moves a centre by 0.1 eV, or by 0.3 for an early metal's d and 0.7 for a metal's p."}, "notes": ["Our DFT code projects the states on free atoms' orbitals, made orthogonal by Löwdin's method, and our own script averages over energy, so counts and shares are approximate.", "A shell's centre is the mean energy of the middle 80% of its filled states, over all its element's atoms, and its marks are the means around their 10% and 90% points. Its count includes its share of the bonds, so a formally empty shell has one too.", "Energies are from the valence-band top, and states are counted down to −12 eV, or −17 for Ta 5d and S 3p. A shell may have gaps between its marks, so its centre is a mean and needn't be a level. Weight in a distant band can pull a mark far out, and the centre too.", "The shares of the highest filled and the lowest empty state are means over any states that are degenerate with them. Those within 0.3 eV can differ, since a flatter band nearby can outweigh that state.", "The rest of the states lies in shells that aren't named, such as most elements' outer s, or in no orbital, as between the atoms. Most metals' empty p shells aren't projected on, so their neighbours' counts and shares take in part of that weight.", "The empty d shell of Sr is projected on for the shares, and not for the counts.", "The d shell of Sr is wide enough to take in part of the neighbours' states, so its weight in the filled states can be too high.", "These states are calculated without spin–orbit coupling, which would split Ta 5d.", "The remaining notes are on the crystal's structure and ground state.", "r²SCAN+rVV10 puts Cu's and Ag's filled d levels too high, so such a compound's gap is typically 0.6 to 1.1 eV too narrow, and can close."], "values": {"filled_shells": {"Cu 3d": {"electrons_per_atom": 9.7, "centre_eV": -1.86, "lower_mark_eV": -3.6, "upper_mark_eV": -0.5}, "Ta 5d": {"electrons_per_atom": 3.7, "centre_eV": null, "lower_mark_eV": null, "upper_mark_eV": -1.4}, "S 3p": {"electrons_per_atom": 4.8, "centre_eV": -2.74, "lower_mark_eV": -4.4, "upper_mark_eV": -0.6}}, "shares_within_0.3_eV_of_the_valence_band_top_percent": {"S 3p": 60, "Cu 3d": 34, "Sr 4d": 2, "Ta 5d": 2, "the rest": 2}, "shares_within_0.3_eV_of_the_conduction_band_bottom_percent": {"Ta 5d": 54, "S 3p": 21, "Sr 4d": 12, "Cu 3d": 2, "the rest": 11}, "shares_of_the_highest_filled_state_percent": {"S 3p": 61, "Cu 3d": 36, "Sr 4d": 1, "the rest": 2}, "shares_of_the_lowest_empty_state_percent": {"Ta 5d": 46, "Sr 4d": 21, "S 3p": 16, "Cu 3d": 4, "the rest": 13}}, "structure": {"cell": {"a": 5.682, "b": 7.841, "c": 7.777, "beta": 100.26}, "sites": [["Sr", "2e", 0.1874, 0.25, 0.1058], ["Cu", "2e", 0.3026, 0.25, 0.6957], ["Ta", "2e", 0.7929, 0.25, 0.6958], ["S", "2e", 0.495, 0.25, 0.4595], ["S", "2e", 0.6158, 0.25, 0.937], ["S", "4f", 0.0515, 0.024, 0.7311]], "relaxed_in": "r²SCAN+rVV10", "starting_structure": "a calculated one from the Alexandria database"}, "ground_state": {"method": "r²SCAN+rVV10", "program": "our DFT code", "energy_above_hull_meV_per_atom": 105, "magnetic_order": "none"}, "notes_on_the_results": {"notes": ["Part of Ta 5d lies far down, among the s bands, which pull its lower mark down to −9.4 eV, and can pull its centre too, which comes out at −3.49 eV, so neither is given as a value."]}, "run_times": {"this_property": ["Our DFT code, r²SCAN+rVV10 single point with density of states, 2 runs (14 atoms, 80 k-points, 560-point k-mesh for the density of states): 28 to 32 s each on 16 vCPUs (AMD EPYC).", "Of these, the runs added for the analysis of the shells (methods run: r²SCAN+rVV10) used 7.5 vCPU-minutes.", "Of these, the runs added for the analysis of the band edges (methods run: r²SCAN+rVV10) used 8.5 vCPU-minutes.", "A calculation may also rest on runs that weren't added for it."]}}